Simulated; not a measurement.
{"formula": "Tl2MnTe2", "space_group": "Ibam", "property": "altermagnetism and spin splitting", "method": {"name": "r²SCAN+rVV10", "program": "dft", "known_error": "Its classing of a given order agreed with a second analysis for all 137 antiferromagnets in our tests, so it is as sure as the calculated order and structure."}, "notes": ["The values leave out spin–orbit coupling.", "The remaining notes are on the crystal's structure and ground state.", "Without a U, the gap in r²SCAN+rVV10 of a compound with moments on an open d shell can be several times too narrow.", "With spin–orbit coupling a gap in r²SCAN+rVV10 is usually too narrow, so it needn't be nearer the real one than the gap without.", "r²SCAN+rVV10 can choose the wrong magnetic order, or give one to a crystal that really has none."], "caution": "The crystal's structure or ground state is in some doubt; see the notes after the results.", "structure": {"cell": {"a": 7.155, "b": 13.811, "c": 6.72}, "sites": [["Tl", "8j", 0.1741, 0.3588, 0], ["Mn", "4a", 0, 0, 0.25], ["Te", "8j", 0.2056, 0.1133, 0]], "relaxed_in": "r²SCAN+rVV10", "starting_structure": "a calculated one, made by putting other elements into a structure from the Materials Project or the Crystallography Open Database and relaxing it with the learned potential PET-OMat"}, "values": {"is_altermagnet": false, "largest_spin_moment_within_a_sphere_μB": 4.24}, "ground_state": {"method": "r²SCAN+rVV10", "program": "dft", "energy_above_hull_meV_per_atom": 15, "magnetic_order": "antiferromagnetic"}, "notes_on_the_results": {"notes": ["In the calculated order, spins are opposed in all of the Mn–Mn pairs at 3.36 Å. The real crystal's pattern can be another.", "It isn't an altermagnet, since a translation takes one spin's atoms to the other's, which makes the two spins' bands the same at every k-point. None of the orders that were searched is one.", "The remaining notes are on the crystal's structure and ground state.", "In its magnetic order, a distortion strains the crystal by up to 1.2% and shifts atoms by up to 0.04 Å, which is averaged out in the structure that is given.", "The ground state's band edges weren't searched for again with spin–orbit coupling, so its gap with that may be too wide."]}}